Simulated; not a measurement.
{"formula": "Pd2ZrAl", "space_group": "Fm-3m", "property": "relaxed structure and ground state", "method": {"name": "rVV10", "program": "VASP 6.6.1", "in_general": "The crystal is relaxed with density functional theory in VASP, a plane-wave PAW code, using rVV10, a nonlocal van der Waals functional, with spin. DFT starts from a learned potential's guess (PET-MAD or PET-OMat) where that lies near the starting structure, and from the starting structure too where the guess goes far. A few collinear magnetic orders are tried wherever a moment survives, and the relaxation keeps the starting symmetry unless such an order lowers it. All this is at 0 K, for perfectly ordered crystals, without zero-point energy, spin–orbit coupling or a Hubbard U. VASP gives the energies, forces and stresses, and our own optimiser moves the atoms and the cell, with the stress corrected for the finite cutoff."}, "structure": {"cell": {"a": 6.499}, "sites": [["Pd", "8c", 0.25, 0.25, 0.25], ["Zr", "4a", 0, 0, 0], ["Al", "4b", 0.5, 0.5, 0.5]], "relaxed_in": "rVV10", "starting_structure": "a calculated one from the Materials Project", "before_relaxation": {"space_group": "Fm-3m", "cell": {"a": 6.425}, "sites": [["Pd", "8c", 0.25, 0.25, 0.25], ["Zr", "4a", 0, 0, 0], ["Al", "4b", 0.5, 0.5, 0.5]]}}, "values": {"volume_Å3_per_atom": 17.16, "density_g_per_cm3": 8.01, "formation_energy_eV_per_atom": -0.775, "band_gap_eV": 0.0, "magnetic_order": "none"}, "notes_on_the_results": {"notes": ["Relaxed Pd₂ZrAl: space group Fm-3m, 4 atoms in the primitive cell, 17.16 Å³ per atom, 8.01 g/cm³", "Neighbours: Pd has 4 Zr at 2.81 Å, 4 Al at 2.81 Å and 6 Pd at 3.25 Å. Zr has 8 Pd at 2.81 Å and 6 Al at 3.25 Å. Al has 8 Pd at 2.81 Å and 6 Zr at 3.25 Å.", "Formation energy: −0.775 eV per atom, from fcc Pd (space group Fm-3m, ferromagnetic in rVV10, unlike the real metal), hcp Zr (space group P6_3/mmc) and fcc Al (space group Fm-3m).", "Magnetism: no moments. No lower state came from starting with parallel spins.", "Band gap (rVV10): none, so it is a metal. The density of states at the Fermi level, averaged over about 0.1 eV, is 0.72 per eV per atom."]}, "run_times": {"this_calculation": ["VASP, rVV10 single point, 3 runs (4 atoms, light settings): from 20 s (7×7×7 k-mesh) to 31 s (4×4×4 k-mesh, spin-polarised) on 16 vCPUs, summing to 81 s.", "The learned potential PET-OMat, finite-difference Hessian to precondition DFT's relaxation, 2 runs (4 atoms): 9 to 10 s each on 4 vCPUs (Intel Xeon).", "VASP, rVV10 relaxation, 2 runs (4 atoms, 3 steps): 43 s (7×7×7 k-mesh) and 92 s (12×12×12 k-mesh) on 16 vCPUs (AMD EPYC).", "VASP, rVV10 single point with band energies (4 atoms, 9×9×9 k-mesh, bands at 72 k-points): 40 s on 16 vCPUs (Intel Xeon).", "Together these used 70 vCPU-minutes."]}}